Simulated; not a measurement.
{"formula": "MnO2", "space_group": "I4/m", "property": "dielectric response", "method": {"name": "r²SCAN+U (U = 1.7 eV on Mn) finite displacements for the vibrations and the Born charges, by forces and Berry phases, and HSE06 perturbation theory for the electronic permittivity, at 0 K, in its magnetic order", "program": "dft", "known_error": "In our tests of this method on magnetic insulators in which HSE06 gave a value, most of them with a U, the electronic permittivity was typically 5% from the measured one (12 crystals, whose mean errors reached 10%), and the static one typically 7% (15, many measured at room temperature, whose mean errors reached 21%)."}, "notes": ["Perturbation theory here doesn't take r²SCAN with spin, so the electronic permittivity is HSE06's, on the same structure.", "The indices and the reflectance, at normal incidence, hold well below the gap and above the vibrations, and the polarisability is by Clausius and Mossotti's relation. A single permittivity is a mean over directions, and the single index and the reflectance follow from the mean electronic permittivity. The principal indices are listed lowest first, and the birefringence is their spread.", "Tensors have x along a and y in the plane of a and b, and a Born tensor is that of the atom at its site's listed position, with a row for each direction of the field. An element's sites are numbered in the structure's order.", "The listed frequencies are harmonic, at Γ and transverse, with each degenerate set given once. Stability away from Γ wasn't calculated.", "The remaining notes are on the crystal's structure and ground state.", "In our tests on oxides, the gap in r²SCAN with a U missed measured ones by 0.5 eV on average, and was about as often too wide as too narrow.", "r²SCAN+U can choose the wrong magnetic order, or give one to a crystal that really has none."], "caution": "The crystal's structure or ground state is in some doubt; see the notes after the results.", "structure": {"cell": {"a": 9.717, "c": 2.863}, "sites": [["Mn", "8h", 0.1513, 0.3323, 0], ["O", "8h", 0.0426, 0.6624, 0], ["O", "8h", 0.2966, 0.6555, 0]], "relaxed_in": "r²SCAN+U (U = 1.7 eV on Mn)", "starting_structure": "a calculated one from the Materials Project"}, "values": {"static_permittivity": 12.6, "electronic_permittivity": 6.24, "ionic_permittivity": 6.37, "refractive_index": 2.5, "principal_refractive_indices": [2.372, 2.372, 2.731], "birefringence": 0.359, "reflectance_below_the_gap": 0.183, "electronic_polarisability_Å3_per_formula_unit": 5.13, "static_permittivity_tensor": [[10.8, 0, 0], [0, 10.8, 0], [0, 0, 16.3]], "electronic_permittivity_tensor": [[5.63, 0, 0], [0, 5.63, 0], [0, 0, 7.46]], "born_charges_e": [{"site": "Mn", "mean": 4.45, "tensor": [[4.63, -1.18, 0], [-1.13, 3.16, 0], [0, 0, 5.55]]}, {"site": "O1", "mean": -2.5, "tensor": [[-3.95, 0.15, 0], [0, -0.67, 0], [0, 0, -2.87]]}, {"site": "O2", "mean": -1.95, "tensor": [[-1.45, -0.87, 0], [-0.77, -1.72, 0], [0, 0, -2.68]]}], "infrared_active_frequencies_cm-1": [254, 324, 489, 524, 529, 608, 731], "permittivity_that_each_adds": [0.14, 0.42, 1.99, 0.97, 2.1, 0.37, 0.38], "other_optical_frequencies_cm-1": [170, 175, 193, 230, 302, 351, 400, 419, 477, 510, 544, 544, 546, 549, 595, 611, 681, 809], "highest_polar_longitudinal_frequency_cm-1": 812}, "measured": ["Measured on MnO2 (lambda, delithiated spinel, Fd-3m): highest zone-centre phonon 640 cm⁻¹ (powder, ex situ Raman mapping).", "Measured on MnO2 (pyrolusite, P42/mnm): refractive index 2.4 (at 589 nm).", "Measured on MnO2 (phase not stated): refractive index 2.25 (at 589 nm).", "Measured on MnO2 (phase not stated): refractive index 2.4.", "Measured on MnO2 (pyrolusite, P42/mnm): static permittivity 12.8 (at 1 MHz).", "Measured on MnO2 (pyrolusite, P42/mnm): static permittivity 12.8."], "ground_state": {"method": "r²SCAN+U", "program": "dft", "energy_above_hull_meV_per_atom": 8, "magnetic_order": "antiferromagnetic"}, "notes_on_the_results": {"notes": ["Of the 6.37 that the ions add to the mean permittivity, 2.10 comes from the vibration at 529 cm⁻¹ (kinetic energy 73% O and 27% Mn), 1.99 from that at 489 cm⁻¹ (75% O and 25% Mn) and 0.97 from that at 524 cm⁻¹ (88% O and 12% Mn). The lowest vibration that adds 0.1 or more is at 254 cm⁻¹ (53% Mn and 47% O), and adds 0.14. The polar vibrations' mean frequency, weighted by what each adds and taken over inverse squares, is 484 cm⁻¹.", "The lowest optical vibration's kinetic energy is 74% Mn and 26% O, and the highest one's 86% O and 14% Mn.", "The structure's symmetry forbids piezoelectricity.", "For comparison, the crystal was relaxed again and calculated wholly in PBEsol, with a U of 3.9 eV on Mn. Its volume there is 0.6% larger. Its gap on the k-mesh is then 1.58 eV. That gives a mean electronic permittivity of 7.43 and a static one of 13.0, with the lowest vibration at 164 cm⁻¹. That relaxation, and any run in PBEsol with phonons or Berry phases, count in this record's times, but not in its values.", "The remaining notes are on the crystal's structure and ground state.", "The crystal lies 8 meV per atom above another structure of this formula, a measured one (COD 1514234) in space group P4_2/mnm."]}, "run_times": {"this_property": ["r²SCAN+U finite-difference Γ-point phonons with their ground state (12 atoms, 135 k-points, spin-polarised): 6.6 min on 16 vCPUs (Intel Xeon).", "r²SCAN+U single point with Berry-phase polarisation, 13 runs (12 atoms, 10×10×10 k-mesh, spin-polarised): 28 s to 2.4 min each on 16 vCPUs, summing to 13 min.", "HSE06 single point (12 atoms, 48 k-points, spin-polarised): 14 s on 16 vCPUs (AMD EPYC).", "HSE06 DFPT permittivity and Born charges with their ground state (12 atoms, 48 k-points, further k-points of its own for the field's response, spin-polarised): 6.2 min on 16 vCPUs (Intel Xeon).", "PBEsol+U single point (12 atoms, 81 k-points, spin-polarised): 9 s on 4 vCPUs (AMD EPYC).", "PBEsol+U single point (12 atoms, 324 k-points, spin-polarised): 8 s on 16 vCPUs (AMD EPYC).", "PBEsol+U relaxation (12 atoms, 81 k-points, spin-polarised, 5 steps): 10 s on 16 vCPUs (AMD EPYC).", "PBEsol+U single point with band energies, 2 runs (12 atoms, 324 k-points, spin-polarised): 11 s (bands at 91 k-points) and 15 s (bands at 145 k-points) on 16 vCPUs (AMD EPYC).", "PBEsol+U DFPT Γ-point phonons, permittivity and Born charges with their ground state (12 atoms, 135 k-points, further k-points of its own for the field's response, spin-polarised): 2.3 min on 16 vCPUs (Intel Xeon).", "Together these used 7.7 vCPU-hours."]}}